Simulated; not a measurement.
{"formula": "Sc11Mg13", "space_group": "Cmmm", "property": "relaxed structure and formation energy", "method": {"name": "r²SCAN", "program": "dft", "known_error": "On alloys and other crystals with few anions or none in our tests, it missed measured formation enthalpies by 0.05 eV per atom and volumes by 1.5% on average. Its competing phases and elements may have used any of our builds. Put on one zero, their energies agreed within 0.13 meV per atom in nine of ten, but about one magnetic run in fifty ended in another state."}, "notes": ["A learned potential took the relaxation's first steps, and DFT finished it. No distortion of lower symmetry was looked for, except any that an order of spins or orbitals brings, so the crystal may be unstable against one.", "The hull is built from a list of measured and predicted phases of these elements, in the same method. Most of those were relaxed by a learned potential and then loosely by DFT, which in a few left the potential's cell as it was.", "In our tests the cohesive energies of 22 transition metals missed by 0.4 eV per atom on average, and a compound carries its elements' errors in proportion.", "The states at the Fermi level are averaged over about 0.1 eV.", "A label such as Sc1 counts that element's sites, in the structure's order.", "The formation energy is relative to hcp Sc (ferromagnetic in r²SCAN, unlike the real metal; the moments lower that metal by about 40 meV per Sc atom) and hcp Mg.", "Our list of phases has no other structure of this formula, so none was compared."], "caution": "Some of these results are doubtful; see the notes after them.", "values": {"formation_energy_eV_per_atom": -0.037, "energy_above_hull_meV_per_atom": 1, "cohesive_energy_eV_per_atom": 2.81, "band_gap_eV": 0.0, "states_at_fermi_level_per_eV_per_atom": 0.8, "unenhanced_sommerfeld_coefficient_mJ_per_K2_per_mol_of_atoms": 1.88, "density_g_per_cm3": 2.41, "volume_Å3_per_atom": 23.23, "magnetic_order": "ferrimagnetic", "kind_of_order_is_decided_in_this_method": false, "net_moment_μB_per_formula_unit": 0.58, "dimensions_of_bonding": 3, "is_polar": false, "nearest_neighbours_Å": {"Mg–Mg": 3.07, "Sc–Mg": 3.1}, "neighbours": {"Sc1, Sc3 and Sc5": "8 Mg at 3.10 to 3.14 Å and 6 Sc at 3.54 to 3.64 Å", "Sc2 and Sc4": "9 Mg (8 at 3.10 to 3.14 and 1 at 3.64 Å) and 5 Sc at 3.54 to 3.59 Å", "Mg1": "10 Mg (8 at 3.07 and 2 at 3.59 Å) and 4 Sc at 3.64 Å", "Mg2": "8 Mg (2 at 3.07 and 6 at 3.52 to 3.65 Å) and 6 Sc at 3.14 Å", "Mg3 and Mg4": "8 Sc at 3.10 to 3.12 Å and 6 Mg at 3.55 to 3.65 Å"}, "lowest_mixture_of_other_formulas": [{"formula": "ScMg", "space_group": "Pm-3m", "share_of_atoms": 0.833, "formation_energy_eV_per_atom": -0.039, "structure_is_from": "the Materials Project"}, {"formula": "ScMg3", "space_group": "P6_3/mmc", "share_of_atoms": 0.167, "formation_energy_eV_per_atom": -0.033, "structure_is_from": "the Materials Project"}], "energy_above_that_mixture_meV_per_atom": 1}, "structure": {"cell": {"a": 14.452, "b": 21.483, "c": 3.592}, "sites": [["Sc", "2a", 0, 0, 0], ["Sc", "4g", 0.2482, 0, 0], ["Sc", "4i", 0, 0.1659, 0], ["Sc", "4i", 0, 0.3305, 0], ["Sc", "8p", 0.2484, 0.3334, 0], ["Mg", "2b", 0.5, 0, 0], ["Mg", "8q", 0.1223, 0.418, 0.5], ["Mg", "8q", 0.1251, 0.0834, 0.5], ["Mg", "8q", 0.1261, 0.2486, 0.5]], "relaxed_in": "r²SCAN", "before_relaxation": {"source": "a guess, made by putting other elements into another crystal's structure, and relaxing or resizing it with learned potentials", "space_group": "Cmmm", "cell": {"a": 14.441, "b": 21.606, "c": 3.589}, "sites": [["Sc", "2a", 0, 0, 0], ["Sc", "4g", 0.2479, 0, 0], ["Sc", "4i", 0, 0.1664, 0], ["Sc", "4i", 0, 0.3303, 0], ["Sc", "8p", 0.2481, 0.3339, 0], ["Mg", "2b", 0.5, 0, 0], ["Mg", "8q", 0.1212, 0.4185, 0.5], ["Mg", "8q", 0.1247, 0.0839, 0.5], ["Mg", "8q", 0.1261, 0.2484, 0.5]]}}, "notes_on_the_results": {"notes": ["The relaxed crystal is itself among the listed phases, one built by analogy with a form of Sc₁₁Mg₉Ag₄.", "The magnetic order is undecided, since the lowest states are too close to rank with confidence. DFT often gives a metal weak moments that the real one lacks, so this one's may not be real."]}, "run_times": {"relaxation_and_ground_state": ["The learned potential PET-MAD, first guess at the structure, which DFT may not use (24 atoms): 11 s on 4 vCPUs (AMD EPYC).", "r²SCAN single point, 2 runs (24 atoms): 13 s (64 k-points, light settings) and 46 s (20 k-points, spin-polarised) on 4 vCPUs.", "r²SCAN single point, 56 runs (spin-polarised): from 10 s to 4.4 min (both of those: 24 atoms, 64 k-points, light settings) on 16 vCPUs, summing to 88 min.", "r²SCAN relaxation, 2 runs (24 atoms, spin-polarised, 4 steps): 33 s (72 k-points) and 5.0 min (168 k-points) on 16 vCPUs.", "r²SCAN single point, 4 runs (48 atoms, 40 k-points, spin-polarised, light settings): 81 s to 3.5 min each on 16 vCPUs, summing to 9.0 min.", "r²SCAN single point with band energies (24 atoms, 168 k-points, bands at 100 k-points, spin-polarised): 2.5 min on 16 vCPUs (Intel Xeon).", "Together these used 28 vCPU-hours."]}}